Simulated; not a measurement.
{"formula": "Rb2CeUS4", "space_group": "P2/m", "property": "refractive index and optical absorption", "method": {"name": "r²SCAN+rVV10 by independent particles, moved to HSE06's gap, without excitons, local fields, phonons or spin–orbit coupling", "program": "dft"}, "notes": ["The remaining notes are on the crystal's structure and ground state.", "r²SCAN leaves the 4f electron of trivalent Ce at the Fermi level, which can make an insulator a metal. A partly filled 4f shell has several states in r²SCAN, and a calculation can end in one that is up to 0.1 eV per atom above the lowest.", "A partly filled 5f shell has several states in r²SCAN, and a calculation can end in one that is up to 0.1 eV per atom above the lowest, with another gap and another ranking of the magnetic orders.", "The ground state's moments on uranium are the spins alone, without the orbital moments that spin–orbit coupling brings. The real moments on uranium, and their order, may be quite different, or they may vanish.", "r²SCAN puts the filled 5f levels of uranium too high and the empty ones too low, so the real gap may be much wider than r²SCAN's.", "r²SCAN+rVV10 can choose the wrong magnetic order, or give one to a crystal that really has none."], "caution": "Some of these results are doubtful; see the notes after them.", "structure": {"cell": {"a": 7.281, "b": 4.199, "c": 7.995, "beta": 107.63}, "sites": [["Rb", "1a", 0, 0, 0], ["Rb", "1e", 0.5, 0.5, 0], ["Ce", "1f", 0, 0.5, 0.5], ["U", "1g", 0.5, 0, 0.5], ["S", "2m", 0.2377, 0, 0.6994], ["S", "2n", 0.2711, 0.5, 0.3018]], "relaxed_in": "r²SCAN+rVV10", "starting_structure": "a calculated one from the Alexandria database"}, "values": {"refractive_index_at_589_nm": null, "onset_of_direct_absorption_at_1_per_μm_eV": null}, "ground_state": {"method": "r²SCAN+rVV10", "program": "dft", "energy_above_hull_meV_per_atom": 0, "magnetic_order": "ferromagnetic", "kind_of_order_is_decided_in_this_method": false}, "notes_on_the_results": {"notes": ["The unshifted direct gap is under 0.15 eV. The dipoles grow as one over that gap, and a shift doesn't shrink them, so the absorption near the edge can be far too high. So none of the figures in these notes is given as a value.", "Optical spectrum by independent particles, in the DFT code with r²SCAN+rVV10, without excitons, local fields, phonons or spin–orbit coupling. Every transition is moved up by 0.72 eV, which makes the least direct gap 0.81 eV, as in HSE06. The band gap in HSE06 is 0.78 eV, and without phonons nothing is absorbed between the two.", "The transition across r²SCAN+rVV10's least direct gap, at Γ, is weak: its Kane energy 2|p|²/m is 0.22 eV, as a mean over polarisations. No transition at that point up to 3.0 eV higher has a mean Kane energy of 1 eV.", "Averaged over polarisations, absorption reaches 1 per μm (10⁴ cm⁻¹) at 0.81 eV, which is 0.03 eV above the band gap of 0.78 eV, and 10 per μm at 1.31 eV. At 589 nm (2.10 eV) it is 7.3 per μm.", "Some polarisation reaches 1 per μm at 0.81 eV, and at 1.03 eV all of them do, a spread of 0.22 eV. The first polarisation lies at 15° from b and the last nearly perpendicular to the ab plane, 83° apart.", "Up to 8 eV, the mean ε₂, smoothed by 0.1 eV, has peaks of 5.3 at 1.5 eV and 4.9 at 5.6 eV.", "With the ions held, the mean permittivity is 6.79 in the static limit, for a long-wave index of 2.61 and a birefringence of 0.714. At 589 nm the mean refractive index is 1.99 (1.89 at 7° from b, 1.97 at 8° from a and 2.13 nearly perpendicular to the ab plane), with a birefringence of 0.242. That photon's energy lies above the direct gap, so the index there is the real part of a complex one, and can change fast with the wavelength. The mean index rises by 0.1649 from 656 to 486 nm, for an Abbe number of 6.0, which doesn't count, since the crystal absorbs at or near those wavelengths.", "Sunlight (AM1.5G) offers 55.7 mA/cm² above the band gap of 0.78 eV, of which a film 500 nm thick on a mirror, with no reflection at its front, absorbs 53.3. With only the radiative loss of a perfect absorber with that gap, the film's efficiency would be 24.5%.", "The shift exceeds the gap that it corrects, so the strength of the absorption near the edge is uncertain. In a magnet one shift for all transitions is crude, and those within an ion's own shell, which colour many such crystals, are missing. With uranium, spin–orbit coupling could lower the edge by anything from almost nothing to about 1.2 eV, and no value from this spectrum is corrected for that. If p, d or f levels of uranium form a band edge, spin–orbit coupling mixes them, which can brighten a weak or forbidden transition, though not one that parity forbids, and can shrink the spread between polarisations. r²SCAN+rVV10 misplaces the f levels of Ce and uranium, so the transitions from or to them are unreliable.", "The remaining notes are on the crystal's structure and ground state.", "The magnetic order is undecided, since an order that lay near or below parallel spins in rougher runs has no final run on this structure."], "on_the_method": {"known_error": "Our tests don't cover a spectrum that fails its checks."}}, "run_times": {"this_property": ["HSE06 single point with band energies, 3 runs (8 atoms, 45 k-points, spin-polarised): from 9.7 min to 56 min (both of those: bands at 7 k-points) on 16 vCPUs (Intel Xeon), summing to 2.0 h.", "PBEsol+U single point, with its SCF unconverged, 2 runs (8 atoms, 12 k-points, spin-polarised): 3.3 to 4.0 min each on 4 vCPUs (Intel Xeon).", "PBEsol+U single point, 2 runs (8 atoms, 12 k-points, spin-polarised): 18 s to 5.4 min each on 4 vCPUs (Intel Xeon).", "PBEsol+U search for the lowest filling of the orbitals (8 atoms, 12 k-points, spin-polarised, light settings): 96 s on 4 vCPUs (Intel Xeon).", "r²SCAN+rVV10 single point with independent-particle optics, with its SCF unconverged, 2 runs (8 atoms, 420 k-points, 66 empty bands, spin-polarised): 3.5 to 14 min each on 16 vCPUs.", "r²SCAN+rVV10 single point with independent-particle optics (8 atoms, 420 k-points, 66 empty bands, k·p interpolation between the k-points, spin-polarised): 45 min on 32 vCPUs (Intel Xeon).", "r²SCAN+rVV10 single point with independent-particle optics (8 atoms, 420 k-points, 1 k-point for the optics, 35 empty bands, spin-polarised): 24 min on 16 vCPUs (Intel Xeon).", "Together these used 68 vCPU-hours."]}}